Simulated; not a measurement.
{"formula": "Ca2Bi2O7", "space_group": "Imma", "property": "barrier to an ion's migration", "of": {"ion": "Ca", "charge": 2, "mechanism": "interstitial", "path": "the easiest"}, "method": {"name": "r²SCAN in a supercell, on paths from nudged elastic bands in the learned potential PET-MAD", "program": "The DFT code, with UPET 0.3.1 and ASE 3.30 for the paths", "known_error": "For insulators' own interstitials we have compared only four barriers with measurements, and plain r²SCAN was 0.2 to 0.4 eV too low for F in three fluorites, and 0.06 for Ag in AgBr."}, "notes": ["The barrier is the least energy, above the lowest form of one isolated interstitial, at which the hops that were found join into an endless path. The energy to make the interstitial, its binding to other defects, and zero-point motion are left out.", "The supercell has 88 atoms and repeats every 10.8 Å, with the crystal's lattice held. The interstitial is made by adding Ca²⁺, against a uniform background charge, so no polaron goes with it.", "The potential's own figures, the hops' lengths and the size corrections come from structures that the learned potential PET-MAD relaxed and DFT didn't. The potential was trained on r²SCAN, and has no notion of charge.", "Each energy has its own size correction, for the strain between the defect and its periodic copies, which the potential finds in a cell of 176 atoms. By a sum over point charges, the charge's interaction with its copies makes the barrier too high by about 0.5 eV divided by the static permittivity, which wasn't calculated.", "An element's sites are numbered in the order in which the structure lists them.", "The search follows a limited number of forms and hops, and can miss a lower path.", "Fixed settings of the search for hops, unless a run says otherwise: BFGS relaxes the defect's forms to 0.015 eV/Å or for 150 steps, whichever comes first. Each hop is first relaxed halfway along, in up to 5 of the roomiest ways past the atoms in between. Only hops that may bear on a barrier, and a few more, get a band, by one of those ways. Another way gets one only if its middle lies below that band's top, so a lower way can be missed. A band starts with 5 to 9 images between its ends, and has springs of 1 eV/Å² and the improved tangent. FIRE moves it to 0.3 eV/Å or for 25 steps, and then, with its top image climbing and looser limits for the others, to 0.04 eV/Å or for 80 steps. A band that passes a resting place is split there. A top image that hasn't settled is then moved on its own, by BFGS. A hop is given up if its ends relax to other places, if over 0.12 eV/Å is left on its top image, or if an atom jumps over 2.2 Å between images. In a larger cell BFGS relaxes each form and saddle to 0.01 eV/Å or for 110 steps, with a saddle kept from moving along its unstable mode, or along its band if none is found. It counts as lost there if its fastest atom's distance to one of its 4 nearest neighbours changes by over 0.3 Å. Any band still running 120 minutes into the search is stopped, and so is any relaxation at 180 minutes.", "Fixed settings of the denser bands in PET-MAD: up to 12 hops that still have no saddle, and may decide the easiest path or the barrier that was asked for, get such bands from two starts, and keep the lower. Those have 7 to 35 images between their ends, whatever number the run has set, and springs of 5 eV/Å². FIRE moves them whole for up to 250 steps, and only then do their top images climb, by BFGS. They are given up 220 minutes into the search, and in this potential the search's other two limits on time are 180 minutes longer than usual.", "Fixed settings of DFT's correction of a hop: it takes up to 10 quasi-Newton steps, which start from the potential's force constants and move no atom over 0.2 Å. They end once the next is predicted to change the energy by under 0.02 eV, or 0.06 after the last that is allowed, and that change is added. A saddle whose first forces reach 0.15 eV/Å (rms) is also tested by a step off it, if any step is left.", "The values leave out spin–orbit coupling."], "caution": "Some of these results are doubtful; see the notes after them.", "values": {"barrier_eV": 0.4, "path_crosses_the_crystal": "along a", "hops_calculated_in_DFT": [{"between": "form C and form D", "atoms_move_by_Å": [1.41, 1.09], "saddle_above_the_lowest_form_eV": 0.4}], "energy_above_the_lowest_form_eV": {"form A": 0.0, "form B": 0.11, "form C": 0.27, "form D": 0.4}, "size_correction_in_the_barrier_eV": -0.01, "by_the_learned_potential_alone": {"barrier_eV": 0.34, "energies_along_the_limiting_hop_without_size_correction_eV": [0.21, 0.22, 0.25, 0.28, 0.32, 0.34, 0.35]}}, "structure": {"cell": {"a": 7.655, "b": 10.629, "c": 7.642}, "sites": [["Ca", "4a", 0, 0, 0], ["Ca", "4c", 0.25, 0.25, 0.25], ["Bi", "4b", 0, 0, 0.5], ["Bi", "4d", 0.25, 0.25, 0.75], ["O", "4e", 0, 0.25, 0.8531], ["O", "8h", 0, 0.0971, 0.2641], ["O", "16j", 0.2177, 0.1182, 0.5525]], "relaxed_in": "r²SCAN", "starting_structure": "a guess, made by putting other elements into another crystal's structure, and relaxing or resizing it with learned potentials"}, "ground_state": {"method": "r²SCAN", "program": "dft", "energy_above_hull_meV_per_atom": 0, "magnetic_order": "none"}, "notes_on_the_results": {"notes": ["In PET-MAD the perfect supercell is slightly unstable: relaxed from small random shifts, its atoms end up to 0.29 Å from their sites, and its energy falls by 1.5 meV per atom, or 0.13 eV in all. The hops are those of the distorted supercell, with one of each kind standing for the rest.", "As the potential relaxes it, without DFT, the interstitial can rest in several forms. Form A is at (0.50, 0.25, 0.05), with 6 O at 2.19 to 2.33 Å, 1 more O at 2.96 Å, 4 Bi at 2.89 to 3.09 Å and 2 Ca at 3.00 Å. Form B, which is 0.07 eV higher, is at (0.25, 0.05, 0.25), with 6 O at 2.22 to 2.37 Å, 3 Bi at 2.98 to 3.24 Å and 3 Ca at 2.87 to 3.13 Å. Form C, which is 0.25 eV higher, is at (0.50, 0.23, 0.44), with 5 O at 2.16 to 2.45 Å, 2 more O at 2.75 to 2.78 Å, 2 Bi at 3.20 Å and 4 Ca at 2.95 to 3.09 Å. Form D, which is 0.34 eV higher, is a pair of Ca atoms 2.82 Å apart, in place of one on a site of Ca2.", "The search found no way from form A onto the endless path that is as low as the path itself, whose forms lie about 0.3 eV or more above that one. That difference is part of the barrier, which therefore suits interstitials that have had time to settle among their forms. One that is already on the path moves more easily. As the potential relaxes it, form C has equivalent places 0.4 Å apart, which the search counts as one. No saddle was sought for the step between them, so if the path needs that step, the barrier may be higher.", "In the potential the limiting hop only rises, with no saddle, so its top is the interstitial at its upper end.", "On the potential's interstitial and saddle, r²SCAN found forces of 0.10 eV/Å (rms). Relaxing them in r²SCAN moved atoms by up to 0.07 Å. That took 1 step for the interstitial and 1 step for the saddle.", "Of 38 candidate hops, the potential has a finished band for 18. The search dropped 4 of the 38 beforehand, for lying over about 5 eV halfway or for sliding to another resting place. With no correction for the cell's size, it has the limiting hop's top at 0.35 eV. The lowest hops that this calculation left to the potential are one from form B to form B, in which 2 atoms move together, by 2.12 and 2.12 Å, with its top at 0.23 eV; one from form A to form A, in which 2 atoms move together, by 2.45 and 2.45 Å, at 0.79 eV; one from form B to form C, in which 2 atoms move together, by 2.41 and 2.12 Å, at 0.94 eV. Those with no finished band include one from form A to form B, in which 2 atoms move, by 4.32 and 2.72 Å, whose roughly relaxed middle lies at 0.61 eV.", "No barrier is given for all three directions, since the search in the learned potential failed to reach the saddle of a hop that may decide the barrier, and a second search, in PET-OMat, gave no sound path either.", "In the supercell the potential has 0.35 eV for the saddle that limits its own easiest path, and on the same structures, with no atom moved, a second potential, PET-OMat, has 0.29 eV.", "The remaining notes are on the crystal's structure and ground state.", "At its size, the gap in r²SCAN is typically 20 to 40% too narrow, by our tests, and can be under half the real one."]}, "run_times": {"this_property": ["The learned potential PET-MAD, relaxations and nudged elastic bands for an interstitial's hops, then single points of the smaller cell in PET-OMat (89 atoms, at least 18 paths, minima and saddles relaxed again with 177 atoms): 4.9 h on 16 vCPUs (AMD EPYC).", "The learned potential PET-MAD, finite-difference Hessian to precondition DFT's steps, 5 runs (89 atoms): 93 s to 2.1 min each on 4 vCPUs (AMD EPYC), summing to 9.0 min.", "r²SCAN single point, 10 runs (89 atoms, 1 k-point, charged cell): 28 to 38 s each on 4 vCPUs (AMD EPYC), summing to 5.4 min.", "Together these used 80 vCPU-hours."]}}